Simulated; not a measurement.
{"formula": "Ba3Pd4Bi2As2", "space_group": "P-3m1", "property": "optical response and colour of a metal", "method": {"name": "r²SCAN+rVV10", "program": "dft", "known_error": "In our tests on 21 metals, its reflectance near 633 nm missed the measured one by 4 percentage points in the median, but by 19 to 28 in copper, TiN and AuAl₂, and in an earlier test by 38 in VN."}, "notes": ["The spectrum is that of independent particles, without local fields or spin–orbit coupling. The free electrons' damping isn't calculated, but taken as 0.1 eV. The transitions between bands are smeared by 0.1 eV, and their lifetimes, which would smooth peaks and dips, are left out.", "A reflectance is a flat surface's at normal incidence, and the colour is that of its mirror reflection in daylight. They and ε are means over polarisations. The film is free-standing and has that mean ε, and the sunlight is AM1.5G. The sphere is far smaller than the wavelength, and a value for a range is a mean over photon energy. The dip is the lowest clear local minimum from 390 to 750 nm, and its place is only rough.", "The lowest plasmon is taken as the first energy at which ε₁ rises through zero with an ε₂ under 2, or under 5 if that zero is sharp. The strongest peak of energy loss can lie far higher. Over 8 eV ε₁ often grazes zero, so the plasmon can be many eV wide, and another zero could have counted. Its energy hasn't been tested against measurement."], "structure": {"cell": {"a": 4.444, "c": 17.486}, "sites": [["Ba", "1a", 0, 0, 0], ["Ba", "2c", 0, 0, 0.2542], ["Pd", "2d", "1/3", "2/3", 0.1313], ["Pd", "2d", "1/3", "2/3", 0.5524], ["Bi", "2d", "1/3", "2/3", 0.4004], ["As", "2d", "1/3", "2/3", 0.8672]], "relaxed_in": "r²SCAN+rVV10", "starting_structure": "a calculated one from the Alexandria database"}, "values": {"unscreened_plasma_energy_of_free_electrons_eV": 3.75, "least_unscreened_plasma_energy_over_polarisations_eV": 0.52, "polarisation_of_plasmon_and_onset": "across c", "lowest_plasmon_eV": 10.19, "interband_onset_eV": null, "reflectance_percent": {"450 nm": 44, "550 nm": 43, "633 nm": 40, "650 nm": 41}, "permittivity_at_633_nm": {"ε1": 1.6, "ε2": 9.6}, "dip_in_reflectance": {"wavelength_nm": 610, "reflectance_percent": 39}, "interband_ε2": {"0.5 eV": 15, "0.75 eV": 27, "1 eV": 19, "1.25 eV": 8.5, "1.5 eV": 9.9, "2 eV": 9.3, "3 eV": 5.0, "5 eV": 7.6}, "colour_CIELAB": {"L*": 71, "a*": -4, "b*": -1, "C*": 4}, "sunlight_absorbed_by_an_opaque_piece_percent": 51, "daylight_through_a_10_nm_film_percent": 40, "width_of_hyperbolic_range_eV": 0.26, "absorption_of_a_small_sphere_in_water_um2_per_um3": {"400 to 700 nm": 27, "700 to 1350 nm": 8.6}, "mean_interband_ε2_from_800_to_2500_nm": 17}, "ground_state": {"method": "r²SCAN+rVV10", "program": "dft", "energy_above_hull_meV_per_atom": 95, "magnetic_order": "none"}, "notes_on_the_results": {"notes": ["The free electrons' plasma energy is 3.75 eV (4.6 across c and 0.5 along c). The plasmon is given for light polarised across c, where the crystal conducts best. That polarisation's ε₁ first rises through zero at 1.98 eV, but with an ε₂ of 9.6 that is too damped to count as a plasmon. The lowest zero that is sharp, or has little loss, is the plasmon at 10.19 eV.", "Up to 8 eV, the mean ε₂ of the transitions between bands has local peaks of 28 at 0.8 eV, 12 at 1.8 eV and 7.9 at 4.9 eV. For light polarised across c, the ε₂ of the transitions between bands is already over 1 at 0.3 eV, the lowest energy that is looked at, so no onset is given. A clear window, in which it stays under 1 just above the plasmon, is looked for only where the plasmon lies under 5 eV.", "At 633 nm, by axis, ε is −0.15 + 9.5i across c and 5.0 + 9.9i along c. Depending on the polarisation, it reflects 42% across c and 36% along c, a contrast of 6 points.", "Between 0.5 and 5 eV, a small sphere of it in water absorbs with its most prominent peak at 2.87 eV, where its cross-section for each volume is 50 μm² per μm³ and ε is −2.0 + 4.0i for the polarisation that absorbs most. The sphere's plasmon needs ε₁ near −3.5 and a small ε₂.", "From 0.3 eV, the lowest energy that is looked at, to 0.56 eV the crystal is hyperbolic: ε₁ is negative for one polarisation and positive for another, and in both larger in size than ε₂. The loss matters least at 0.30 eV, where ε is −179 + 78i across c and 22 + 10i along c. Its upper end is set by the negative ε₁, and just beyond it ε is −29 + 31i across c. The next widest such range is from 1.09 to 1.34 eV."]}, "run_times": {"this_property": ["r²SCAN+rVV10 single point with independent-particle optics (11 atoms, 225 k-points, 200 bands, k·p interpolation between the k-points): 4.1 min on 4 vCPUs (Intel Xeon)."]}}